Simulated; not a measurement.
{"formula": "Y8Ni2Pd", "space_group": "C2/m", "property": "plasma frequency and Fermi velocity", "method": {"name": "r²SCAN", "program": "The DFT code and BoltzTraP2 26.3.1", "known_error": "In our tests on 28 metals, its plasma frequencies missed the measured ones by 13% in the median and were mostly too high, most of all in the magnets Fe and FeSn, at 1.7 and 2.6 times the measured."}, "notes": ["BoltzTraP2 interpolated the bands from 1662 irreducible k-points. The sums over the Fermi surface are at 300 K, without spin–orbit coupling. The plasma frequency is Drude's, unscreened. All electrons are taken to have one mean free path λ, which isn't calculated. Correlations that make electrons heavier are left out.", "These are the figures of the magnetic order that is given, and can change much with that order."], "caution": "The crystal's structure or ground state is in some doubt; see the notes after the results.", "values": {"plasma_frequency_eV": 2.28, "rms_fermi_velocity_1e5_m_per_s": 2.24, "resistivity_times_mean_free_path_1e-16_ohm_m2": 22.8, "lowest_plasma_frequency_eV": 1.86, "highest_plasma_frequency_eV": 2.86, "resistivity_times_mean_free_path_along_best_axis_1e-16_ohm_m2": 14.9, "resistivity_times_mean_free_path_along_worst_axis_1e-16_ohm_m2": 31.9, "spin_polarisation_of_current_percent": 15}, "structure": {"cell": {"a": 17.502, "b": 5.06, "c": 6.643, "beta": 107.27}, "sites": [["Y", "4i", 0.0924, 0, 0.4579], ["Y", "4i", 0.1755, 0, 0.9873], ["Y", "4i", 0.3003, 0, 0.6636], ["Y", "4i", 0.4622, 0, 0.2091], ["Ni", "4i", 0.3193, 0, 0.2763], ["Pd", "2a", 0, 0, 0]], "relaxed_in": "r²SCAN", "starting_structure": "a calculated one from the Alexandria database"}, "ground_state": {"method": "r²SCAN", "program": "dft", "energy_above_hull_meV_per_atom": 62, "magnetic_order": "ferromagnetic"}, "notes_on_the_results": {"notes": ["The plasma frequency is 2.86 eV along b, 1.98 at 24° from [10−1] and 1.86 at 25° from [101], with a root mean square of 2.28.", "The resistivity times λ is 14.9 × 10⁻¹⁶ Ω m² along b, 30.0 at 15° from c and 31.9 at 15° from the normal to the bc plane, with a harmonic mean of 22.8.", "The mean plasma frequency is 1.72 eV for the majority spin and 1.49 eV for the minority spin, which add in squares. In these sums the two spins have 0.50 and 0.51 states per eV and atom, with root-mean-square velocities of 2.41 and 2.05 × 10⁵ m/s. With one relaxation time, the current's spin polarisation is 15%, in favour of the majority spin.", "The remaining notes are on the crystal's structure and ground state.", "DFT often gives a metal weak moments that the real one lacks, so this one's may not be real."]}, "run_times": {"this_property": ["r²SCAN single point with band energies, 9 runs (11 atoms, 320 k-points, spin-polarised): from 55 s (bands at 86 k-points) to 92 s (bands at 554 k-points) on 16 vCPUs (AMD EPYC), summing to 11 min.", "BoltzTraP2, band interpolation and Boltzmann transport, 4 runs (11 atoms, 16 bands): from 5 s (86 irreducible k-points) to 14 s (1,662 irreducible k-points) on 4 vCPUs (AMD EPYC), summing to 32 s.", "Together these used 3.0 vCPU-hours."]}}